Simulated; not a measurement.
{"formula": "CaAgBi", "space_group": "P6_3mc", "property": "point defect", "of": {"defect": "Sr on Ag's site"}, "method": {"name": "r²SCAN+rVV10 supercell at one k-point, searched from several starting structures in PBEsol, corrected for its size, and set against HSE06's band edges", "program": "VASP 6.6.1, with our DFT code for the band edges and the permittivity, and pydefect 0.10.1 for the correction", "known_error": "Twenty donors' levels were 0.15 eV from measured ones on average, but the seven deeper than 0.1 eV were 0.4 off and the worst 1.4; formation energies were 0.5 eV off for Schottky and Frenkel pairs, nearly all in halides, and a like calculation of neutral oxygen vacancies was 0.8 eV off; those tests had no host whose gap r²SCAN closes."}, "notes": ["Charges from +1 to −1 were calculated, in a supercell of 48 atoms whose images lie 9.7 Å apart. There, at one mean-value k-point, away from Γ, VASP relaxed twelve defect structures with PBEsol, and then, with r²SCAN+rVV10, the best at each charge that the defect held. A relaxation stops, often at its first step in the second functional, once it is predicted to gain under 4 meV more in the first or 8 meV in the second, and that gain is counted. One that runs out of steps may have up to 50 meV left. The size correction (after Kumagai and Oba) uses a static permittivity of 27 to 34 by axis, from our DFT code's perturbation theory with r²SCAN. That functional gives this crystal a direct gap of only 0.12 eV, so the permittivity is a rough one, from a coarse k-mesh that avoids the points of high symmetry."], "caution": "Some of these results are doubtful; see the notes after them.", "structure": {"cell": {"a": 4.826, "c": 7.761}, "sites": [["Ca", "2a", 0, 0, 0], ["Ag", "2b", "1/3", "2/3", 0.1828], ["Bi", "2b", "1/3", "2/3", 0.7842]], "relaxed_in": "r²SCAN+rVV10", "starting_structure": "a calculated one from the Materials Project"}, "values": {"stable_charges": null, "transition_levels": null, "formation_energy_with_fermi_level_at_valence_band_top_eV": null, "formation_energy_with_fermi_level_in_mid_gap_eV": null}, "ground_state": {"method": "r²SCAN+rVV10", "program": "our DFT code", "energy_above_hull_meV_per_atom": 0, "magnetic_order": "none"}, "notes_on_the_results": {"notes": ["The band edges are HSE06's, by our DFT code, 0.1 eV apart. Aligned by the mean electrostatic potential, HSE06's valence-band top lies 0.10 eV below r²SCAN+rVV10's, and its conduction-band bottom 0.06 eV below r²SCAN+rVV10's, whose gap is 0.09 eV with the supercell's settings. Spin–orbit coupling is left out, and may narrow that gap by up to about 1 eV. Unless it is said below, a deep level stays put while those edges move, so its depth changes by that edge's shift.", "The defect's levels aren't settled, since at a charge of −1 the whole cell rearranged. Started from the same rearrangement, the perfect supercell gains nothing that matters in PBEsol, so the rearrangement is the defect's own, and reaches too far for this cell.", "The study goes on without counting those runs of the defect, so none of the numbers below is settled. As the Fermi level rises through the gap, the defect's charge goes from +1 to 0. (+1/0) is shallow: no deeper state of its electron was found, and a hydrogen-like model with a calculated band mass of 0.13 free-electron masses binds it by under 0.01 eV.", "At a charge of +1, it has 4 Bi at 3.00 to 3.28 Å, 3 Ca at 3.43 Å and 3 Ag at 3.48 to 3.50 Å, where Ag had 4 Bi at 2.90 to 3.09 Å and 3 Ca at 3.13 Å (of which 3 Ca are now 3.95 Å away and 1 Bi is now 4.61 Å away), and lies 1.5 Å off the site, and one Ag atom has moved 0.9 Å off its site.", "Formation energy, not settled: 2.27 eV with the Fermi level in mid-gap (2.21 eV at the valence-band top and 2.33 eV at the conduction-band bottom), under the conditions of growth that favour the defect most, with chemical potentials, counted from the elements at 0 K, of −1.64 eV for Sr and 0.00 eV for Ag, in equilibrium with elemental Ag, solid Ca₅Bi₄ from our own calculations and solid Sr₂Ca₃Bi₄ from Alexandria.", "At a charge of −1 at least one starting structure didn't settle, or rearranged the whole cell, and is left out. At a charge of −1 the extra electrons spread widely from each of the search's usual starting structures that settled in PBEsol, whose conduction band lies too low. So four distorted starting structures were relaxed again at a k-point where that band lies 0.41 eV higher. None gave a settled structure with those electrons localised in the gap. A DX centre isn't ruled out.", "With so narrow a gap in r²SCAN the bands are far from parabolic, so the band mass is rough, and so is a shallow level's depth. Only the nearest neighbours are listed, so longer bonds may be left out.", "The remaining notes are on the crystal's structure and ground state.", "In r²SCAN+rVV10, a gap as narrow as this crystal's is often half the real one, or less.", "Spin–orbit coupling takes the ground state's density of states at the Fermi level from 0.00 to 0.04 per eV per atom."]}, "run_times": {"this_property": ["Our DFT code, r²SCAN single point, 2 runs (6 atoms): 6 s (75 k-points) and 9 s (320 k-points) on 4 vCPUs (AMD EPYC).", "Our DFT code, r²SCAN single point with band energies, 6 runs (6 atoms): from 9 s (196 k-points, bands at 3 k-points) to 20 s (196 k-points, bands at 88 k-points) on 4 vCPUs (AMD EPYC), summing to 73 s.", "Our DFT code, HSE06 single point with band energies, 4 runs (6 atoms, 144 k-points): from 43 s (bands at 2 k-points) to 2.6 min (bands at 13 k-points) on 16 vCPUs (AMD EPYC), summing to 8.4 min.", "Our DFT code, r²SCAN DFPT permittivity and Born charges with their ground state (6 atoms, 75 k-points): 3.6 min on 4 vCPUs (AMD EPYC).", "Our DFT code, r²SCAN DFPT Γ-point phonons with their ground state (6 atoms, 75 k-points): 12 min on 4 vCPUs (AMD EPYC).", "pydefect, finite-size charge corrections, 10 runs: 2 to 3 s each on 4 vCPUs, summing to 23 s.", "Its runs, timed or not, include those on the perfect crystal, and any on an element, but not those behind its hull of competing phases."]}}